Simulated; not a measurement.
{"defect": "a vacancy of O", "passivant": "H and F", "place": "0.5 Å into the amorphous InGaZnO₄ from interface 1, amorphous InGaZnO₄ under amorphous SiO₂", "stack": "amorphous SiO₂ on amorphous InGaZnO₄ (model 2)", "series": ["the passivants of one O vacancy (at O186, a vacancy of O) in a stack of amorphous SiO₂ on amorphous InGaZnO₄ (model 2), by the passivant", "H and F at the O vacancy of amorphous SiO₂ in a stack of amorphous SiO₂ on amorphous InGaZnO₄ (model 2), by its depth at interface 1, amorphous InGaZnO₄ under amorphous SiO₂"], "model": "The clean cell has 245 atoms and is 11.0 × 11.0 Å in the plane. It repeats 14 Å of amorphous InGaZnO₄ and 13 Å of amorphous SiO₂, with no vacuum. The periodic stack has 14 Å of amorphous InGaZnO₄ and 13 Å of amorphous SiO₂, with two abrupt interfaces and no hydrogen. Both glasses were melted and quenched together, with walls to keep their cations from mixing, on the learned potential NEP89, and then annealed on the learned potential PET-MAD, while a restraint kept the layers from polarising along the normal. This one was chosen from 8 that r²SCAN relaxed, by their energies, gaps, built-in fields and odd coordinations. r²SCAN aged it by keeping whichever of 280 local disturbances lowered it, and relaxed its atoms and its period at a fixed area. It is one model of many possible local structures.", "method": "Plane-wave PAW DFT in our DFT code, with waves that fade out about a cutoff of 510 eV and end at 561, the one k-point (¼, ¼, ¼) and 0.01 eV of Gaussian smearing. The meta-GGA r²SCAN and the screened hybrid HSE06 each relaxed all the atoms, at a fixed lattice. The learned potential PET-MAD, which knows no charge, relaxed 52 starts of the bare defect and 56 with the passivant, and proposed their forms. Rough neutral single points, and then the relaxed states' orbitals, suggested which charges could be stable with the Fermi level between about -1.5 and 4.2 eV on HSE06's scale below. No charge past ±4 was tried, nor past ±2 in a cell that differs from the clean one only by an O atom or an added H. r²SCAN relaxed the likeliest forms, and any that were built by rule, with the charge +2, +1 or 0 when bare and +2, +1 or 0 with the passivant. In each charge that the bare defect or the passivated one held, it also relaxed any new form among the lowest two that another learned potential found from those forms and 32 or more distortions. For the bare and the passivated defect that search had two rounds, whose starts and forms are counted together, repeats included. The second had more and other distortions, and handed up to twice as many forms to r²SCAN. HSE06 relaxed the lowest of them, and further starts. Each charge's lowest state was then solved again with a free spin and a search for lower electronic states. A charge counts only if it stays at the defect, and its periodic images are removed by this study's own solution of Komsa and Pasquarello's model for layered dielectrics. The single points are only of the charges that HSE06 holds. So small a cell can't show a shallow level. A layer's band edges are calculated apart, in the same functional on a k-mesh, and lined up by the potential at its inner atoms. They are the bulk material's, and lack a thin layer's confinement, though a monolayer's are those of the lone sheet. A crystal's have r²SCAN's shift from spin–orbit coupling, which nothing else has, and a glass's lie in the tails of its bands. No energy has vibrations or temperature.", "known_errors": "Against 10 measured activation energies of H₂'s reaction with dangling bonds and of the H's loss, with zero-point terms, HSE06 was 0.35 eV off on average (16% of their size). That missed our marks, but beat predicting no change between like cases. The others' mean misses were: HISS 0.36 eV (17%), r²SCAN 0.39 eV (18%). At the Si and Ge of a channel, its barriers counted from H₂ in the gas were on average 0.33 eV too low (21%), and its energies to free an H atom 0.48 eV too high (18%). Some of the measured barriers count from H₂ dissolved in the oxide, which could move that first error by 0.1 eV (6%) either way. Those are all in Si, SiGe, SiC or SiO₂, and no other material's, passivant's or step's energy was checked. r²SCAN's anharmonic X–H stretches were on average 2.6% from 12 measured ones, some of them on free surfaces. That failed our check, as it did no better between like cases than predicting no change. Against 10 measured levels of dangling bonds at Si and SiC under SiO₂, HSE06 was 0.58 eV off on average (28% of the gap). That failed our check, as it did no better between like cases than predicting no change. On Si its +1/0 levels were on average 0.31 eV too low (28%), and its 0/−1 levels 0.13 eV too high (12%). On SiC those of a C adatom over a second-layer C, which may not be the measured centre, were 2.01 eV too high (62%). Against 46 measured levels of main-group defects in bulk crystals, placed in the middle of such stacks' channels, HSE06 gave a value for 43, and was 0.13 eV off on average (7% of the gap). That missed our marks, but beat predicting no change between like cases. Against 24 measured levels of transition metals placed likewise, HSE06 was 0.18 eV off on average (13% of the gap). That passed our check. Against 9 measured levels in insulators, which are less surely assigned, HSE06 gave a value for 7, and was 0.54 eV off on average (8% of the insulator's calculated gap), mostly too low. That missed our marks, but beat predicting no change between like cases. Against 36 measured valence offsets at insulators, HSE06 was 0.73 eV off on average (36% of their size), mostly too low. That missed our marks, but beat predicting no change between like cases. HSE06's isotropic hyperfine couplings were a median of 22% from 9 measured ones. That missed our marks, but beat predicting no change between like cases. This stack's HSE06 barrier for holes from amorphous InGaZnO₄ into amorphous SiO₂, as a mean over its interfaces, is 0.48 eV (30%) under one laboratory's measurement. A 4×4 k-mesh moved r²SCAN's formation energies of seven defects by up to 0.03 eV (about 1%) in a stack on Si that is 12 Å wide, and a Si vacancy's by 0.18 eV (about 5%) in one of 11 Å. The search for forms had one round unless the method says two, and it can miss a lower one, above all in a glass. After one round, a harder search put some charge over 0.1 eV lower in r²SCAN in 18 of 70 random defects, by 0.55 eV on average (19% of those formation energies) and up to 1.3. After two, a third round did so in 8 of 50 others, by 0.47 eV on average (23% of those formation energies) and up to 1.0. A state with fewer than two unpaired electrons had our DFT code's light search for lower electronic states, and its standard one lowered none of 180 such states. In 139 defects, VASP's r²SCAN levels on the same structures differed by 0.02 eV on average (0.8% of the first layer's HSE06 gap). In 73 cases drawn at random, a wider search from another seed found a passivated form over 0.1 eV lower in r²SCAN for 21, by up to 3.44 eV (74% of its binding energy). In 69 cases, VASP's r²SCAN binding energy on the same structures differed by 0.03 eV on average (0.5%).", "notes": ["Bare: In HSE06 these atoms have left their sites in the clean stack, by up to 2.2 Å: in charge +2, Si157; in charge +1 and 0, Zn44 and Si157. The energies and levels of such a charge include that rearrangement.", "Bare: In HSE06's charge +2, +1 and 0 the stack has rebonded well beyond the defect, and an atom over 5 Å away has moved by over 1 Å. Its energy and levels include that rearrangement.", "Bare: No vacancy was annealed. An ionic glass can close up around an ionised one, so charge +2 may reach lower forms, which would raise its levels. In two bulk cells of amorphous IGZO, anneals gained 0.5 to 0.9 eV, though much of that may have been the glass's own ageing.", "Bare: A level within about 1 eV of an edge of amorphous InGaZnO₄ may be that of a carrier which the glass traps by itself, beside the defect.", "Bare: At a level outside the gap of amorphous InGaZnO₄, one of the two charges would in time give its carrier to those bands. It stays at the defect here, since this thin cell's gap is wider or its own atoms hold it.", "With the passivant: In HSE06 these atoms have left their sites in the clean stack, by up to 2.0 Å: in charge +2, In36 and O120. The energies and levels of such a charge include that rearrangement.", "With the passivant: None of the other charges that were tried gave HSE06 a deep level in that range. This cell can't show a shallow level.", "Bare: In HSE06's charge +2, +1 and 0 the atoms that have moved or rebonded reach nearly or right across the cell, so that form may need its own periodic images. "], "conventions": "Edges, levels and orbitals count from each functional's own valence edge of amorphous InGaZnO₄, where that layer comes nearest to the bare defect. A built-in field makes that edge vary with depth, which moves any energy that changes the charge. A binding energy is what it takes to remove the passivant, and a reaction energy is negative where passivation gives energy off. An energy at an edge or at mid-gap has the Fermi level there in amorphous InGaZnO₄, and each defect in its lowest held charge. Atoms keep their numbers in the clean stack, added ones follow those, and z runs across the layers. Each near atom is at its periodic image nearest the defect, so a bond may cross the cell's edge. An IAO charge is an atom's charge in our DFT code's intrinsic atomic orbitals.", "band_edges_eV": {"HSE06": {"amorphous InGaZnO₄": {"valence": 0.0, "conduction": 2.62}, "amorphous SiO₂": {"valence": -1.47, "conduction": 6.0}}, "HISS": {"amorphous InGaZnO₄": {"valence": 0.0, "conduction": 3.55}, "amorphous SiO₂": {"valence": -1.63, "conduction": 6.91}}, "TASK": {"amorphous InGaZnO₄": {"valence": 0.0, "conduction": 2.47}, "amorphous SiO₂": {"valence": -1.7, "conduction": 6.8}}, "r²SCAN": {"amorphous InGaZnO₄": {"valence": 0.0, "conduction": 1.51}, "amorphous SiO₂": {"valence": -1.45, "conduction": 4.91}}}, "binding_energy_eV": {"against a free H atom and a free F atom": {"with both in charge +2": {"HSE06": 8.43, "HISS": 8.37, "r²SCAN": 8.87}, "at the valence edge": {"HSE06": 8.43, "HISS": 8.37, "r²SCAN": 8.87}, "at mid-gap": {"HSE06": 8.43, "HISS": 8.37, "r²SCAN": 8.87}, "at the conduction edge": {"HSE06": 8.43, "HISS": 8.08, "r²SCAN": 8.87}}}, "reaction_energy_at_mid-gap_eV": {"exchanging atoms with H₂ molecules and F₂ molecules": {"HSE06": -5.39, "HISS": -5.46, "r²SCAN": -5.68}, "from HF": {"HSE06": -2.48, "HISS": -2.41, "r²SCAN": -2.87}}, "effect on the gap of amorphous InGaZnO₄": {"bare, it has the charge +2 across the gap, as a fixed charge or an ionised donor; with the passivant, it has the charge +2 across the gap, as a fixed charge or an ionised donor": ["HSE06", "r²SCAN"], "bare, it has a deep level in the gap; with the passivant, it has the charge +2 across the gap, as a fixed charge or an ionised donor": ["HISS"]}, "lowest_held_charges_as_the_Fermi_level_rises_through_that_gap": {"bare": {"HSE06": ["+2"], "HISS": ["+2", "0"], "TASK": ["+2", "0"], "r²SCAN": ["+2"]}, "passivated": {"HSE06": ["+2"], "HISS": ["+2"], "r²SCAN": ["+2"]}}, "charge_transition_levels_eV": {"bare": {"+2/+1, which are never the lowest together in HSE06": {"HSE06": 3.08, "HISS": 3.72, "TASK": 2.25, "r²SCAN": 2.15}, "+2/0": {"HSE06": 2.8, "HISS": 3.41, "TASK": 1.97, "r²SCAN": 1.91}, "+1/0, which are never the lowest together in HSE06": {"HSE06": 2.51, "HISS": 3.09, "TASK": 1.7, "r²SCAN": 1.67}}, "passivated": "No deep level was found."}, "agreement_of_the_functionals": {"spread_of_the_binding_energy_at_mid-gap": "0.50 eV, or 6% of HSE06's binding energy", "all_give_the_reaction_with_the_elements_one_sign": true, "all_give_one_effect_on_the_gap": false}, "bare_at_mid-gap_in_HSE06": [{"charge": "+2", "net_spin_moment_mu_B": 0, "atoms": [{"atom": "Si157", "bonds_angstrom": {"O233": 1.594, "O204": 1.61, "O177": 1.629, "O134": 1.816}, "bond_angles_degrees": [94.7, 100.8, 105.3, 106.9, 123.1, 127.9], "iao_charge": 1.8, "iao_charge_in_the_clean_stack": 1.75}, {"atom": "Zn44", "bonds_angstrom": {"O224": 1.837, "O106": 1.851, "O126": 2.046, "O234": 2.139}, "bond_angles_degrees": [87.4, 92.5, 96.8, 97.9, 107.7, 158.4], "iao_charge": 1.53, "iao_charge_in_the_clean_stack": 1.53}, {"atom": "In33", "bonds_angstrom": {"O106": 2.033, "O78": 2.053, "O79": 2.082, "O122": 2.145, "O241": 2.207}, "iao_charge": 1.3, "iao_charge_in_the_clean_stack": 1.25}, {"atom": "In34", "bonds_angstrom": {"O98": 2.021, "O222": 2.12, "O78": 2.121, "O183": 2.241, "O82": 2.252}, "iao_charge": 1.3, "iao_charge_in_the_clean_stack": 1.29}, {"atom": "O192", "bonds_angstrom": {"Si158": 1.615, "In36": 2.102, "In23": 2.38}, "bond_angles_degrees": [92.8, 98.4, 114.5], "iao_charge": -0.89, "iao_charge_in_the_clean_stack": -0.91}, {"atom": "In36", "bonds_angstrom": {"O221": 2.024, "O233": 2.056, "O120": 2.067, "O192": 2.102, "O134": 2.256}, "iao_charge": 1.32, "iao_charge_in_the_clean_stack": 1.34}, {"atom": "O87", "bonds_angstrom": {"Si158": 1.606, "Si149": 1.638}, "bond_angles_degrees": [123.2], "iao_charge": -0.91, "iao_charge_in_the_clean_stack": -0.88}, {"atom": "Zn48", "bonds_angstrom": {"O89": 1.955, "O111": 1.957, "O107": 2.057, "O105": 2.11}, "bond_angles_degrees": [79.6, 91.6, 93.9, 103.2, 151.0, 158.5], "iao_charge": 1.54, "iao_charge_in_the_clean_stack": 1.54}], "distances_across_the_defect_angstrom": {"Zn44–In33": 3.47, "Si157–Zn44": 5.73, "Si157–In33": 6.25}, "new_bonds_angstrom": {"In36–O192": 2.1, "Zn44–O126": 2.05, "Zn56–O77": 2.13, "O134–Si157": 1.82}, "broken_bonds_angstrom": {"In34–O192": 3.06, "In36–O87": 3.13, "Zn48–O126": 2.98, "Zn56–O233": 3.49}, "largest_move_of_a_host_atom_angstrom": {"within 5 Å": 2.14, "beyond": 1.12}, "included_correction_for_periodic_images_eV": 0.16}], "passivated_in_HSE06": [{"charge": "+2", "net_spin_moment_mu_B": 0, "atoms": [{"atom": "H246", "bonds_angstrom": {"O233": 0.976}, "iao_charge": 0.4}, {"atom": "F247", "bonds_angstrom": {"Si157": 1.61}, "iao_charge": -0.55}, {"atom": "Si157", "bonds_angstrom": {"O177": 1.6, "O233": 1.605, "F247": 1.61, "O204": 1.613}, "bond_angles_degrees": [100.8, 104.1, 110.2, 110.2, 114.4, 116.8], "iao_charge": 1.88, "iao_charge_in_the_clean_stack": 1.75}, {"atom": "Zn44", "bonds_angstrom": {"O224": 1.851, "O106": 1.867, "O120": 2.041, "O234": 2.294}, "bond_angles_degrees": [81.6, 88.7, 94.2, 101.3, 135.8, 164.4], "iao_charge": 1.52, "iao_charge_in_the_clean_stack": 1.53}, {"atom": "In33", "bonds_angstrom": {"O106": 2.072, "O78": 2.084, "O79": 2.116, "O122": 2.13, "O241": 2.154}, "iao_charge": 1.3, "iao_charge_in_the_clean_stack": 1.25}, {"atom": "In34", "bonds_angstrom": {"O98": 2.008, "O222": 2.099, "O78": 2.116, "O183": 2.219, "O82": 2.338}, "iao_charge": 1.28, "iao_charge_in_the_clean_stack": 1.29}, {"atom": "O192", "bonds_angstrom": {"Si158": 1.628, "In36": 2.153, "In23": 2.41}, "bond_angles_degrees": [88.2, 91.5, 134.1], "iao_charge": -0.88, "iao_charge_in_the_clean_stack": -0.91}, {"atom": "In36", "bonds_angstrom": {"O221": 2.056, "O192": 2.153, "O134": 2.169, "O120": 2.247, "O126": 2.345, "O218": 2.451}, "iao_charge": 1.29, "iao_charge_in_the_clean_stack": 1.34}], "distances_across_the_defect_angstrom": {"Zn44–In33": 3.38, "Si157–Zn44": 4.14, "Si157–In33": 4.6}, "new_bonds_angstrom": {"Ga6–O202": 1.97, "In28–O134": 2.48, "In36–O126": 2.34, "In36–O192": 2.15, "In36–O218": 2.45, "Zn44–O120": 2.04, "Zn56–O77": 2.09, "Si157–F247": 1.61, "O233–H246": 0.98}, "broken_bonds_angstrom": {"In34–O192": 2.71, "In36–O87": 3.88, "In36–O233": 3.67, "Zn56–O233": 3.35}, "largest_move_of_a_host_atom_angstrom": {"within 5 Å": 2.0, "beyond": 0.5}, "included_correction_for_periodic_images_eV": 0.11, "near_atoms_angstrom": {"F247": [-0.87, 0.49, 0.12], "Si157": [0.1, -0.41, 1.04], "O233": [1.19, -1.0, 0.02], "H246": [2.09, -1.07, 0.37], "O177": [-0.94, -1.44, 1.66], "O204": [0.84, 0.41, 2.22], "O76": [1.46, 2.3, -1.11], "O210": [-0.58, 2.49, 2.37], "O79": [-1.15, 3.37, -0.17], "Si164": [0.17, 1.42, 3.31], "Zn44": [-3.24, -0.92, -1.35], "In33": [-2.67, 2.42, -1.3], "O106": [-2.99, 0.65, -2.33], "O224": [-2.98, -2.5, -0.42], "O134": [3.83, -1.06, 0.68], "Si174": [-1.05, 3.69, 1.43], "O234": [-2.02, -2.04, -2.93], "O122": [-1.37, 3.1, -2.84], "O241": [-3.94, 2.12, 0.41], "O221": [2.83, -3.03, -2.01], "O87": [1.77, -4.15, 1.25], "In36": [4.45, -2.37, -0.93], "O120": [-5.22, -0.56, -1.0], "Si168": [4.86, -1.53, 1.84], "Si158": [2.83, -5.1, 0.52], "O218": [-5.16, -2.59, 1.08], "O78": [-4.14, 3.59, -2.2], "O192": [4.1, -4.36, -0.18], "O82": [-3.11, -4.59, -2.66], "O98": [-3.9, -4.8, 0.27], "O183": [4.38, 4.2, -1.55], "O126": [5.3, -1.82, -3.05], "In23": [3.24, -5.08, -2.32], "In34": [-4.78, 5.42, -1.35], "O222": [5.21, -4.67, -2.95]}}], "hydrogen's_vibrations_in_r²SCAN": {"charge": "+2", "stretches_with_only_that_bond's_atoms_moving_per_cm": [{"bond": "O233–H246", "length_angstrom": 0.977, "with_H": {"harmonic": 3482, "anharmonic_fundamental": 3212}, "with_D": {"harmonic": 2535, "anharmonic_fundamental": 2393}}]}, "higher_forms_with_the_passivant": {"charge +2": {"HSE06": [{"eV_higher": 0.07, "net_spin_moment_mu_B": 0, "new_bonds_angstrom": {"Ga6–O202": 1.98, "In28–O134": 2.35, "In36–O126": 2.43, "In36–O192": 2.17, "Zn44–O120": 2.03, "Zn56–O77": 2.1, "Si157–F247": 1.62, "O233–H246": 0.98}, "broken_bonds_angstrom": {"In36–O87": 3.73, "In36–O233": 3.88, "Zn56–O233": 3.26}}], "r²SCAN": [{"eV_higher": 0.03, "net_spin_moment_mu_B": 0, "new_bonds_angstrom": {"Ga6–O202": 1.98, "In28–O134": 2.35, "In36–O126": 2.38, "In36–O192": 2.18, "Zn44–O120": 2.03, "Zn56–O77": 2.13, "Si157–F247": 1.62, "O233–H246": 0.98}, "broken_bonds_angstrom": {"In36–O87": 3.71, "In36–O233": 4.0, "Zn56–O233": 3.08}}, {"eV_higher": 0.31, "net_spin_moment_mu_B": 0, "new_bonds_angstrom": {"Ga6–O202": 2.05, "In28–O134": 2.4, "In36–O192": 2.13, "Zn44–O120": 2.03, "Zn44–O126": 2.12, "Zn56–O77": 2.07, "Si157–F247": 1.6, "O233–H246": 1.0}, "broken_bonds_angstrom": {"In34–O192": 2.96, "In36–O87": 3.2, "Zn44–O234": 2.73, "Zn56–O233": 3.83}}, {"eV_higher": 0.38, "net_spin_moment_mu_B": 0, "new_bonds_angstrom": {"In36–O192": 2.27, "Zn44–O126": 2.05, "Zn48–O63": 2.29, "Zn56–O77": 2.09, "Si157–F247": 1.6, "O233–H246": 1.02}, "broken_bonds_angstrom": {"In34–O192": 2.67, "Zn45–O63": 2.59, "Zn48–O126": 3.0, "Zn56–O233": 3.69}}, {"eV_higher": 0.43, "net_spin_moment_mu_B": 0, "new_bonds_angstrom": {"Ga6–O202": 1.99, "In28–O134": 2.41, "In36–O126": 2.35, "In36–O192": 2.2, "Zn44–O120": 2.02, "O90–H246": 1.02, "Si157–F247": 1.64}, "broken_bonds_angstrom": {"In36–O87": 3.68, "In36–O233": 4.18}}, {"eV_higher": 0.62, "net_spin_moment_mu_B": 0, "new_bonds_angstrom": {"Zn44–O126": 1.98, "Zn48–O63": 2.29, "Zn56–O77": 2.24, "Si157–F247": 1.63, "O224–H246": 1.0}, "broken_bonds_angstrom": {"In29–O224": 3.31, "Zn45–O63": 2.6, "Zn48–O126": 3.1, "Zn56–O233": 2.97}}, {"eV_higher": 1.32, "net_spin_moment_mu_B": 0, "new_bonds_angstrom": {"Ga6–O202": 1.95, "In28–O134": 2.42, "In33–F247": 2.35, "In36–O126": 2.26, "In36–O192": 2.23, "In36–O218": 2.37, "Zn44–O120": 2.12, "Zn44–O177": 1.96, "Zn56–O77": 2.04, "O76–Si157": 1.66, "Si157–F247": 1.62, "O233–H246": 0.97}, "broken_bonds_angstrom": {"Ga8–O238": 2.56, "In34–O192": 2.74, "In36–O87": 3.81, "In36–O233": 3.98, "Zn44–O234": 3.04, "Zn56–O233": 2.5, "Si157–O177": 3.28}}]}}, "charges_tried_and_not_held_with_the_passivant": {"HSE06": {"+1": "an electron lay in the stack's own empty states, wholly or in part"}, "r²SCAN": {"+1": "an electron lay in the stack's own empty states, wholly or in part", "0": "an electron lay in the stack's own empty states, wholly or in part"}}, "run_times": ["r²SCAN relaxation in our DFT code, 40 runs (244 to 246 atoms): 64 to 596 s each on 16 vCPUs (AMD EPYC, Intel Xeon).", "search of the defect's forms with the learned potential PET-MAD, 4 runs (244 to 246 atoms): 316 to 568 s each on 16 vCPUs (AMD EPYC).", "r²SCAN single point with a search for lower states in our DFT code, 6 runs (244 to 246 atoms): 119 to 271 s each on 16 vCPUs (AMD EPYC).", "r²SCAN rough single points on the proposed forms in our DFT code, 10 runs (244 to 246 atoms): 41 to 149 s each on 16 vCPUs (AMD EPYC, Intel Xeon).", "relaxations with a learned potential, and not DFT, 8 runs (244 to 246 atoms): 8 to 17 s each on one shared H100.", "HSE06 relaxation in our DFT code, 3 runs (245 to 246 atoms): 499 to 1,041 s each on 16 vCPUs (AMD EPYC, Intel Xeon).", "HSE06 single point with a search for lower states in our DFT code, 5 runs (244 to 246 atoms): 35 to 66 s each on one H200.", "HSE06 relaxation in our DFT code, 2 runs (244 atoms): 21 to 22 s each on one H100.", "HSE06 relaxation in our DFT code, 3 runs (244 to 246 atoms): 23 to 40 s each on one H200.", "HISS single point with a search for lower states in our DFT code, 4 runs (244 to 246 atoms): 50 to 78 s each on one H200.", "HISS single point with a search for lower states in our DFT code (244 atoms): 72 s on one H100.", "TASK single point with a search for lower states in our DFT code, 4 runs (244 to 245 atoms): 122 to 299 s each on 16 vCPUs (AMD EPYC, Intel Xeon).", "r²SCAN displacements of hydrogen in our DFT code (246 atoms): 624 s on 16 vCPUs (Intel Xeon)."]}